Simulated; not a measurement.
{"formula": "SrCaPdCu", "space_group": "Amm2", "property": "relaxed structure and formation energy", "method": {"name": "r²SCAN", "program": "dft", "known_error": "On alloys and other crystals with few anions or none in our tests, it missed measured formation enthalpies by 0.05 eV per atom and volumes by 1.5% on average. Its competing phases and elements may have used any of our builds. Put on one zero, their energies agreed within 0.13 meV per atom in nine of ten, but about one magnetic run in fifty ended in another state."}, "notes": ["A learned potential took the relaxation's first steps, and DFT finished it. No distortion of lower symmetry was looked for, except any that an order of spins or orbitals brings, so the crystal may be unstable against one.", "The hull is built from a list of measured and predicted phases of these elements, in the same method. Most of those were relaxed by a learned potential and then loosely by DFT, which in a few left the potential's cell as it was.", "In our tests the cohesive energies of 22 transition metals missed by 0.4 eV per atom on average, and a compound carries its elements' errors in proportion.", "The states at the Fermi level are averaged over about 0.1 eV.", "The formation energy is relative to fcc Sr (ferromagnetic in r²SCAN, unlike the real metal; the moments lower that metal by about 8 meV per Sr atom), fcc Ca, fcc Pd (ferromagnetic in r²SCAN, unlike the real metal; the moments lower that metal by about 10 meV per Pd atom) and fcc Cu.", "Our list of phases has no other structure of this formula, so none was compared."], "structure": {"cell": {"a": 4.328, "b": 4.213, "c": 11.234}, "sites": [["Sr", "2a", 0, 0, 0], ["Ca", "2b", 0.5, 0, 0.2797], ["Pd", "2a", 0, 0, 0.711], ["Cu", "2b", 0.5, 0, 0.5865]], "relaxed_in": "r²SCAN", "before_relaxation": {"source": "a calculated one from the Alexandria database", "space_group": "Amm2", "cell": {"a": 4.465, "b": 4.138, "c": 11.271}, "sites": [["Sr", "2a", 0, 0, 0], ["Ca", "2b", 0.5, 0, 0.2799], ["Pd", "2a", 0, 0, 0.7126], ["Cu", "2b", 0.5, 0, 0.585]]}}, "values": {"formation_energy_eV_per_atom": -0.375, "energy_above_hull_meV_per_atom": 30, "cohesive_energy_eV_per_atom": 3.34, "band_gap_eV": 0.0, "states_at_fermi_level_per_eV_per_atom": 0.43, "unenhanced_sommerfeld_coefficient_mJ_per_K2_per_mol_of_atoms": 1.01, "density_g_per_cm3": 4.83, "volume_Å3_per_atom": 25.6, "magnetic_order": "none", "dimensions_of_bonding": 3, "is_polar": true, "nearest_neighbours_Å": {"Pd–Cu": 2.58, "Ca–Cu": 3.02, "Sr–Pd": 3.17}, "neighbours": {"Sr": "3 Pd (2 at 3.17 and 1 at 3.25 Å), 4 Cu at 3.17 Å and 6 Ca (2 at 3.82 and 4 at 3.90 Å)", "Ca": "3 Cu (2 at 3.02 and 1 at 3.45 Å), 4 Pd at 3.12 Å and 6 Sr (2 at 3.82 and 4 at 3.90 Å)", "Pd": "2 Cu at 2.58 Å (114° apart), 4 Ca at 3.12 Å and 3 Sr (2 at 3.17 and 1 at 3.25 Å)", "Cu": "2 Pd at 2.58 Å (114° apart), 3 Ca (2 at 3.02 and 1 at 3.45 Å) and 4 Sr at 3.17 Å"}, "lowest_mixture_of_other_formulas": [{"formula": "Ca3Pd2", "space_group": "R-3", "share_of_atoms": 0.333, "formation_energy_eV_per_atom": -0.621, "structure_is_from": "the Materials Project"}, {"formula": "CaCu5", "space_group": "P6/mmm", "share_of_atoms": 0.3, "formation_energy_eV_per_atom": -0.115, "structure_is_from": "the Materials Project"}, {"formula": "Sr7Pd3", "space_group": "Pnma", "share_of_atoms": 0.3, "formation_energy_eV_per_atom": -0.425, "structure_is_by_analogy": true}, {"formula": "Sr3Pd2", "space_group": "R-3", "share_of_atoms": 0.067, "formation_energy_eV_per_atom": -0.538, "structure_is_by_analogy": true}], "energy_above_that_mixture_meV_per_atom": 30}, "notes_on_the_results": {"notes": ["No lower state came from starting with parallel spins."]}, "run_times": {"relaxation_and_ground_state": ["The learned potential PET-MAD, first guess at the structure, which DFT may not use (4 atoms): 16 s on 4 vCPUs (AMD EPYC).", "r²SCAN single point, 4 runs (4 atoms): from 9 s (320 k-points, light settings) to 16 s (320 k-points, spin-polarised, light settings) on 4 vCPUs (AMD EPYC), summing to 53 s.", "r²SCAN relaxation (4 atoms, 420 k-points, 5 steps): 20 s on 4 vCPUs (AMD EPYC).", "r²SCAN relaxation (4 atoms, 2,112 k-points, 5 steps): 20 s on 16 vCPUs (AMD EPYC).", "r²SCAN single point with band energies (4 atoms, 480 k-points, bands at 358 k-points): 25 s on 4 vCPUs (AMD EPYC).", "Together these used 13 vCPU-minutes."]}}